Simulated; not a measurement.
{"conductor": "W (bcc)", "grain_boundary": "asymmetric 35.4° boundary (1 -4 1)/(-11 -4 5) (Σ27)", "guest": "C", "series": ["One C atom in each repeat of the asymmetric 35.4° boundary (1 -4 1)/(-11 -4 5) (Σ27) of W (bcc)"], "method_of_the_energies": "Plane-wave PAW DFT in our DFT code, at 0 K, without vibrations or spin–orbit coupling. The periodic cell has 244 atoms, and two boundaries about 15 Å apart, which an inversion makes alike. r²SCAN relaxed its atoms (to 0.015 eV/Å, on a coarser mesh, and without the program's test for saddles) and its third vector. The energies are single points on a mesh of 16 k-points in the whole zone, in a single layer along the normal, with a Gaussian smearing of 0.15 eV extrapolated to none, and with the search for lower electronic states on. Those in PBEsol and RPBE are on r²SCAN's structures, scaled evenly to each method's own bulk volume. The plane waves fade out smoothly around 540 eV in r²SCAN, 510 eV in PBEsol and 510 eV in RPBE. The segregation energy is the cost of moving the guest to the boundary from the perfect crystal, so a negative one favours the boundary. In the perfect crystal the guest has the lowest of 2 forms that r²SCAN relaxed, in holes that a learned potential proposed or in an atom's place. That cell is fixed, and has 144 sites and 64 k-points. Any of the host's atoms that are gained or lost count at the bulk's energy. The clean boundary has the same cutoffs and k-points.", "method_of_the_resistance": "Landauer transmission at zero bias between two semi-infinite perfect crystals, from plane-wave PAW DFT in our DFT code, in r²SCAN, PBEsol and LAK (the meta-GGA of Lebeda, Aschebrock and Kümmel), all on one structure. The junction's potential comes from a slab of 365 atoms, with about 15 Å or more of each crystal, k-points that span 38 Å or more, a Gaussian smearing of 0.1 eV and no search for lower electronic states. Each crystal's potential comes from a bulk run of its own. The plane waves fade out smoothly around 540 eV in r²SCAN, 510 eV in PBEsol and 570 eV in LAK. The conductance per area, G, is averaged over the electrons' energies at 300 K, with the atoms at rest, and is summed over 42 inequivalent k-points in r²SCAN, on a fixed mesh of 10×8. With G₁ and G₂ the perfect crystals' ballistic conductances, the specific resistance is 1/G − (1/G₁ + 1/G₂)/2, a formula that takes the arriving electrons' directions to be randomised. 1 fΩ m² is 10⁻¹⁵ Ω m². The junction is one boundary of the periodic cell, cut midway to the next on each side, and not relaxed again. The program's second, refined self-consistent run was left out.", "structure_found_by": "The clean boundary is the lowest that r²SCAN relaxed after a search on learned potentials. The learned potential PET-MAD relaxed one C atom in each of 226 of the boundary's holes, which gave 77 unlike sites that lie within 4 Å of its plane and beside a disturbed atom. This series takes that potential's three lowest, and others spread evenly over its ranks. This one was number 2 from the lowest, and r²SCAN relaxed it, with no annealing. The guests repeat with the cell.", "tests": "For three lone O and C atoms at such boundaries in Ru and Cu, finer meshes at the boundary changed the segregation energy by at most 0.025 eV (2.5%). A finer sum over k-points, with 15 Å of each crystal in place of 11, changed the added resistance by at most 3% of itself. Thicker grains weren't tested with a guest. Without one, grains about 1.7 times as thick changed the resistance by 7% in MoSi2, by 4% in Cu and by under 2% in seven other conductors. On 15 ordered grain boundaries in 11 conductors, 25 Å of each crystal in the slab changed the resistance by at most 0.5%. As a second code, SIESTA with TBtrans repeated 21 of our smaller general boundaries and faults in PBEsol, on the same structures and by the same formula. Of those, 9 had guests, and all were drawn at random. Our DFT code's whole resistance differed from SIESTA's by a median 0.9%, and by at most 19%.", "lab_check": "We found no usable measurement of what a known amount of an impurity adds to a boundary's resistance. On elemental metals' clean boundaries this method missed its lab check, as in earlier studies, since real polycrystals resisted up to several times as much. These energies haven't been compared with measurements.", "geometry": {"chosen": "At random, from the boundaries with unlike planes on the two sides that fit a small periodic cell, are turned by over 15° and lie over 10° from a symmetric one, leaving out those near Σ3 to Σ11. It stands for a general boundary, but isn't a draw from a real film's.", "lower grain": {"plane": "(1 -4 1)", "along_x": "[-1 -1 -3]"}, "upper grain": {"plane": "(-11 -4 5)", "along_x": "[-1 -1 -3]"}, "disorientation_deg": 35.4, "that_smallest_equivalent_rotation's_axis_from_the_boundary's_normal_deg": 18, "sigma": 27, "largest_strain_of_either_grain_in_the_plane_percent": 0.0, "r²SCAN_lattice_constants_A": [3.169, 3.169, 3.169]}, "guests_per_nm2": 0.78, "segregation_energy_eV": {"r²SCAN": -2.45, "PBEsol": -2.45, "RPBE": -2.26}, "resistance": {"r²SCAN": {"specific_resistance_fOhm_m2": 1.59, "conductance_per_fOhm_m2": 0.3625, "perfect_crystal's_ballistic_conductance_per_fOhm_m2": {"lower grain": 0.867, "upper grain": 0.846}, "percent_of_channels_reflected": {"lower grain": 58.2, "upper grain": 57.2}, "percent_that_must_reflect_for_want_of_a_channel_at_the_same_wavevector_of_this_cell": {"lower grain": 6.0, "upper grain": 3.0}, "change_in_the_resistance_on_every_other_k_point_percent": 0.4}, "PBEsol": {"specific_resistance_fOhm_m2": 1.47, "conductance_per_fOhm_m2": 0.3939, "perfect_crystal's_ballistic_conductance_per_fOhm_m2": {"lower grain": 0.948, "upper grain": 0.93}, "percent_of_channels_reflected": {"lower grain": 58.4, "upper grain": 57.6}, "percent_that_must_reflect_for_want_of_a_channel_at_the_same_wavevector_of_this_cell": {"lower grain": 6.0, "upper grain": 4.0}, "change_in_the_resistance_on_every_other_k_point_percent": -0.9}, "LAK": {"specific_resistance_fOhm_m2": 1.84, "conductance_per_fOhm_m2": 0.3153, "perfect_crystal's_ballistic_conductance_per_fOhm_m2": {"lower grain": 0.764, "upper grain": 0.735}, "percent_of_channels_reflected": {"lower grain": 58.7, "upper grain": 57.1}, "percent_that_must_reflect_for_want_of_a_channel_at_the_same_wavevector_of_this_cell": {"lower grain": 7.0, "upper grain": 3.0}, "change_in_the_resistance_on_every_other_k_point_percent": 0.5}, "PBEsol+SOC": {"no_result": "It ran out of memory."}}, "its_range_across_methods_as_percent_of_their_mean": 22.2, "resistivity_that_one_such_boundary_across_a_line_every_10_nm_would_add_uOhm_cm": {"r²SCAN": 15.9, "PBEsol": 14.7, "LAK": 18.4}, "the_clean_boundary": {"r²SCAN_energy_J_m2": 2.85, "specific_resistance_fOhm_m2": {"r²SCAN": 1.45, "PBEsol": 1.36, "LAK": 1.66}}, "added_resistance": {"fOhm_m2": {"r²SCAN": 0.139, "PBEsol": 0.109, "LAK": 0.181}, "as_percent_of_the_clean": {"r²SCAN": 9.6, "PBEsol": 8.0, "LAK": 10.9}, "agreement": "Every method has the resistance rise.", "fOhm_m2_on_every_other_k_point": {"r²SCAN": 0.127, "PBEsol": 0.111, "LAK": 0.165}}, "the_boundary": {"about": "In r²SCAN, against the perfect crystal with as many atoms. An atom is disturbed if its dozen or so nearest neighbours lie, as a root mean square, over 0.27 Å from their places on either side. Those counts, the distances and the holes are of the host's atoms alone. A guest's neighbours reach to 1.25 times its shortest bond to another element, allowing for the atoms' sizes.", "guests": [{"height_over_the_boundary's_plane_A": 1.7, "neighbours_A": [["W", 2.06], ["W", 2.11], ["W", 2.13], ["W", 2.17], ["W", 2.2], ["W", 2.23]], "Voronoi_volume_A3": 10.1, "Bader_charge_e": -1.72}], "the_guest_in_the_bulk": {"sort": "an added atom", "neighbours_A": [["W", 1.93], ["W", 1.93], ["W", 2.2], ["W", 2.2], ["W", 2.2], ["W", 2.2]], "Voronoi_volume_A3": 9.3, "Bader_charge_e": -1.73}, "farthest_that_a_host_atom_moved_A": 0.6, "with_the_guests": {"repeat's_area_A2": 127.8, "excess_volume_A3_per_A2": 0.32, "disturbed_atoms_per_nm2": 39.1, "thickness_of_their_layer_A": 7.7, "change_in_pairs_within_3.83_A_per_nm2": {"W–W": -8.6}, "shortest_distances_A": {"W–W": {"here": 2.54, "in_the_bulk": 2.74}}, "roomiest_hole's_distance_to_its_atoms_A": {"here": 2.11, "in_the_bulk": 1.77}}, "clean": {"repeat's_area_A2": 127.8, "excess_volume_A3_per_A2": 0.29, "disturbed_atoms_per_nm2": 37.6, "thickness_of_their_layer_A": 6.4, "change_in_pairs_within_3.83_A_per_nm2": {"W–W": -9.4}, "shortest_distances_A": {"W–W": {"here": 2.55, "in_the_bulk": 2.74}}, "roomiest_hole's_distance_to_its_atoms_A": {"here": 2.11, "in_the_bulk": 1.77}}}, "structure": {"repeat_in_the_plane_A": [[10.5103, 0.0, 0.0], [0.4777, 12.1613, 0.0]], "lower_crystal": {"fills_the_heights_below_A": -0.373, "vectors_A": [[-1.911, -4.0538, 0.0], [5.2552, 0.0, 0.0], [-2.8664, -1.126, 0.7469]], "atoms_A": [["W", 5.494, 6.081, 0.0]]}, "atoms_between_A": [["W", 2.156, 10.141, -0.02], ["W", 7.409, 10.14, -0.013], ["W", 5.494, 6.081, 0.0], ["W", 0.239, 6.081, 0.0], ["W", 3.579, 2.021, 0.013], ["W", 8.832, 2.021, 0.02], ["W", 4.546, 9.013, 0.727], ["W", 9.801, 9.011, 0.729], ["W", 2.627, 4.951, 0.758], ["W", 7.88, 4.949, 0.763], ["W", 0.71, 0.901, 0.767], ["W", 5.966, 0.901, 0.77], ["W", 1.682, 7.885, 1.468], ["W", 6.937, 7.884, 1.471], ["W", 3.575, 11.94, 1.492], ["W", 8.828, 11.94, 1.493], ["W", 5.012, 3.824, 1.511], ["W", 10.266, 3.825, 1.512], ["W", 0.707, 10.825, 2.221], ["W", 4.068, 6.749, 2.225], ["W", 9.319, 6.747, 2.226], ["W", 5.962, 10.826, 2.227], ["W", 2.138, 2.705, 2.258], ["W", 7.393, 2.702, 2.269], ["W", 3.107, 9.695, 2.949], ["W", 8.359, 9.694, 2.956], ["W", 1.19, 5.62, 2.989], ["W", 6.447, 5.615, 2.996], ["W", 4.516, 1.583, 3.008], ["W", 9.766, 1.583, 3.011], ["W", 10.77, 8.55, 3.684], ["W", 5.515, 8.553, 3.687], ["W", 3.575, 4.49, 3.764], ["W", 1.657, 0.473, 3.764], ["W", 8.827, 4.484, 3.772], ["W", 6.911, 0.474, 3.782], ["W", 2.645, 7.406, 4.429], ["W", 7.899, 7.405, 4.431], ["W", 9.766, 11.515, 4.477], ["W", 4.505, 11.513, 4.491], ["W", 0.697, 3.385, 4.514], ["W", 5.953, 3.379, 4.524], ["W", 1.682, 10.396, 5.15], ["W", 6.933, 10.401, 5.165], ["W", 10.289, 6.292, 5.212], ["W", 5.036, 6.287, 5.22], ["W", 3.051, 2.269, 5.266], ["W", 8.31, 2.249, 5.306], ["W", 9.369, 9.194, 5.81], ["W", 4.109, 9.189, 5.81], ["W", 0.166, 1.172, 5.989], ["W", 2.174, 5.193, 5.998], ["W", 7.423, 5.188, 6.013], ["W", 5.352, 1.187, 6.025], ["W", 1.269, 8.115, 6.629], ["W", 6.517, 8.105, 6.631], ["W", 9.816, 4.058, 6.79], ["W", 4.535, 4.036, 6.815], ["W", 10.585, 11.132, 7.322], ["W", 5.337, 11.131, 7.35], ["W", 3.628, 6.987, 7.435], ["W", 8.883, 6.998, 7.435], ["W", 2.41, 0.481, 7.504], ["W", 6.854, 2.948, 7.524], ["W", 1.644, 2.942, 7.532], ["W", 7.504, 0.437, 7.581], ["W", 2.731, 10.064, 7.77], ["W", 7.995, 10.039, 7.783], ["W", 0.785, 5.956, 8.215], ["W", 6.044, 5.95, 8.232], ["W", 9.616, 1.731, 8.552], ["W", 5.206, 8.831, 8.731], ["W", 10.479, 8.84, 8.736], ["W", 4.697, 1.422, 8.917], ["W", 3.124, 4.492, 8.962], ["W", 8.395, 4.443, 8.968], ["W", 1.299, 11.264, 9.625], ["W", 6.582, 11.191, 9.663], ["W", 2.582, 8.712, 9.919], ["W", 7.856, 8.718, 9.955], ["W", 5.578, 4.145, 10.147], ["W", 0.351, 4.193, 10.168], ["W", 9.398, 6.583, 10.209], ["W", 4.144, 6.578, 10.213], ["W", 1.755, 1.856, 10.239], ["W", 7.024, 1.877, 10.274], ["C", 10.304, 0.85, 10.277], ["W", 3.734, 11.665, 10.555], ["W", 9.009, 11.696, 10.576], ["W", 5.061, 9.369, 11.223], ["W", 10.322, 9.384, 11.234], ["W", 1.238, 7.001, 11.32], ["W", 6.493, 7.002, 11.326], ["W", 9.411, 2.366, 11.552], ["W", 7.94, 4.716, 11.564], ["W", 2.682, 4.705, 11.567], ["W", 4.134, 2.392, 11.597], ["W", 5.579, 0.102, 11.975], ["W", 0.364, 0.027, 12.139], ["W", 2.24, 9.895, 12.325], ["W", 7.486, 9.906, 12.332], ["W", 3.623, 7.549, 12.633], ["W", 8.879, 7.555, 12.64], ["W", 10.337, 5.208, 12.778], ["W", 5.087, 5.215, 12.779], ["W", 6.536, 2.896, 12.928], ["W", 1.267, 2.89, 12.951], ["W", 2.731, 0.596, 13.161], ["W", 7.974, 0.594, 13.168], ["W", 4.615, 10.436, 13.553], ["W", 9.859, 10.423, 13.58], ["W", 6.037, 8.075, 13.832], ["W", 0.779, 8.073, 13.842], ["W", 7.465, 5.752, 14.047], ["W", 2.21, 5.75, 14.048], ["W", 3.661, 3.422, 14.205], ["W", 8.909, 3.423, 14.212], ["W", 5.1, 1.12, 14.437], ["W", 10.344, 1.117, 14.472], ["W", 7.003, 10.946, 14.761], ["W", 1.756, 10.924, 14.797], ["W", 3.167, 8.615, 15.072], ["W", 8.424, 8.612, 15.087], ["W", 4.605, 6.285, 15.299], ["W", 9.862, 6.284, 15.301]], "upper_crystal": {"fills_the_heights_above_A": 15.386, "vectors_A": [[-5.2552, 0.0, 0.0], [-0.4777, -12.1613, 0.0], [1.4332, -2.3272, 0.249]], "atoms_A": [["W", 6.041, 3.959, 15.511]]}}, "run_times": ["relaxations of the guest in the boundary's holes, on the learned potential PET-MAD (244 atoms): 573 s on 32 vCPUs (AMD EPYC).", "r²SCAN relaxation of the boundary with its guest, in our DFT code (244 atoms): 278 s on 32 vCPUs (Intel Xeon).", "r²SCAN single points of the grains' perfect crystals, in our DFT code, 2 runs (1 atoms): 8 to 42 s each on 16 vCPUs (AMD EPYC).", "r²SCAN relaxation of the clean boundary, in our DFT code (242 atoms): 199 s on 32 vCPUs (AMD EPYC 9755).", "relaxations of the guest in the perfect crystal's holes, on the learned potential PET-MAD (145 atoms): 57 s on 32 vCPUs (AMD EPYC).", "r²SCAN relaxation of the guest in the perfect crystal, in our DFT code, 2 runs (144 to 145 atoms): 381 to 758 s each on 16 vCPUs (AMD EPYC, Intel Xeon).", "r²SCAN single point of the perfect supercell, in our DFT code (144 atoms): 247 s on 16 vCPUs (Intel Xeon).", "r²SCAN single point of the guest in the perfect crystal, in our DFT code (145 atoms): 94 s on one H100.", "r²SCAN single point of the perfect supercell, in our DFT code (144 atoms): 69 s on one H100.", "PBEsol relaxation of the bulk, in our DFT code (1 atoms): 9 s on one H200.", "PBEsol single point of the guest in the perfect crystal, in our DFT code (145 atoms): 56 s on one H100.", "PBEsol single point of the perfect supercell, in our DFT code (144 atoms): 40 s on one H100.", "RPBE relaxation of the bulk, in our DFT code (1 atoms): 7 s on one H200.", "RPBE single point of the guest in the perfect crystal, in our DFT code (145 atoms): 57 s on one H100.", "RPBE single point of the perfect supercell, in our DFT code (144 atoms): 38 s on one H100.", "r²SCAN single point of the bicrystal with its guests, in our DFT code (244 atoms): 103 s on one H100.", "PBEsol single point of the bicrystal with its guests, in our DFT code (244 atoms): 86 s on one H100.", "PBEsol single points of the grains' perfect crystals, in our DFT code (1 atoms): 43 s on 16 vCPUs (Intel Xeon).", "RPBE single point of the bicrystal with its guests, in our DFT code (244 atoms): 52 s on one H100.", "RPBE single points of the grains' perfect crystals, in our DFT code (1 atoms): 60 s on 16 vCPUs (AMD EPYC).", "r²SCAN single point of the bicrystal, in our DFT code (242 atoms): 110 s on one H100.", "PBEsol single point of the bicrystal, in our DFT code (242 atoms): 1,644 s on 32 vCPUs (AMD EPYC).", "RPBE single point of the bicrystal, in our DFT code (242 atoms): 2,799 s on 32 vCPUs (Intel Xeon).", "r²SCAN transmission in our DFT code, 2 runs (364 to 365 atoms): 568 to 605 s each on one H100.", "PBEsol transmission in our DFT code, 2 runs (364 to 365 atoms): 334 to 353 s each on one H100.", "LAK transmission in our DFT code, 2 runs (364 to 365 atoms): 682 to 723 s each on one H100.", "transmission in our DFT code, with no result as it ran out of memory, 4 runs: 229 to 423 s each on one H100.", "PBEsol+SOC transmission in our DFT code, in which at least one calculation stopped for want of memory, 4 runs: 403 to 751 s each on 32 vCPUs (AMD EPYC, Intel Xeon).", "r²SCAN relaxation of the boundary with its guests taken out again, in our DFT code (242 atoms): 302 s on 32 vCPUs (AMD EPYC)."]}